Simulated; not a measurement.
{"formula": "Y2ScIn3Se6", "space_group": "C2/m", "property": "band gap", "method": {"name": "HSE06, without phonons or spin–orbit coupling, but for the values that name the coupling", "program": "dft"}, "notes": ["Coordinates of k are in the reciprocal axes of the conventional cell."], "structure": {"cell": {"a": 7, "b": 12.108, "c": 7.991, "beta": 106.92}, "sites": [["Y", "4g", 0, 0.3336, 0], ["Sc", "2a", 0, 0, 0], ["In", "2d", 0, 0.5, 0.5], ["In", "4h", 0, 0.1699, 0.5], ["Se", "4i", 0.251, 0, 0.7898], ["Se", "8j", 0.2286, 0.1601, 0.2053]], "relaxed_in": "r²SCAN+rVV10", "starting_structure": "a calculated one from the Alexandria database"}, "values": {"band_gap_eV": 0.96, "gap_type": "indirect", "valence_top_at": "zone-boundary point k = (0, 0, 0.5)", "conduction_bottom_at": "zone-boundary point k = (0, 1, 0)", "least_direct_gap_eV": 1.43, "least_direct_gap_at": "zone-boundary point k = (0, 0, 0.5)", "band_gap_with_spin_orbit_eV": 0.95}, "ground_state": {"method": "r²SCAN+rVV10", "program": "dft", "energy_above_hull_meV_per_atom": 39, "band_gap_eV": 0.65, "magnetic_order": "none"}, "notes_on_the_results": {"notes": ["The gap with spin–orbit coupling is HSE06's, less the 0.01 eV that the coupling takes from the gap in r²SCAN on this structure."], "on_the_method": {"known_error": "In our tests on 27 semiconductors to which it gave under 1 eV, HSE06 missed the measured gap by 0.2 eV on average."}}, "run_times": {"this_property": ["HSE06 single point with band energies (12 atoms, 48 k-points, bands at 4 k-points): 56 s on 16 vCPUs (AMD EPYC).", "r²SCAN single point, 2 runs (12 atoms): 11 s (30 k-points) and 22 s (108 k-points) on 4 vCPUs (AMD EPYC).", "r²SCAN single point with band energies, 2 runs (12 atoms, 84 k-points): 9 s (bands at 53 k-points) and 19 s (bands at 136 k-points) on 16 vCPUs (AMD EPYC).", "r²SCAN+SOC single point with band energies (12 atoms, 48 k-points, with a search for the band edges over many further k-points): 26 s on 16 vCPUs (AMD EPYC).", "Together these used 32 vCPU-minutes.", "Of these, the runs added for a study of the band edges with spin–orbit coupling (methods run: r²SCAN, r²SCAN+SOC) used 17 vCPU-minutes.", "A calculation may also rest on runs that weren't added for it."]}}